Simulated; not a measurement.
{"formula": "Na3Ca2ReO6", "space_group": "C2/m", "property": "relaxed structure and formation energy", "method": {"name": "r²SCAN", "program": "dft", "known_error": "On oxides and halides in our tests, it missed measured formation enthalpies by 0.07 eV per atom and volumes by 1% on average. Its competing phases and elements may have used any of our builds. Put on one zero, their energies agreed within 0.13 meV per atom in nine of ten, but about one magnetic run in fifty ended in another state."}, "notes": ["A learned potential took the relaxation's first steps, and DFT finished it. No distortion of lower symmetry was looked for, except any that an order of spins or orbitals brings, so the crystal may be unstable against one.", "The values with spin–orbit coupling rest on a further run, with no atom moved and the spins started along c. All the others leave it out.", "The hull is built from a list of measured and predicted phases of these elements, in the same method. Most of those were relaxed by a learned potential and then loosely by DFT, which in a few left the potential's cell as it was.", "In our tests the cohesive energies of 22 transition metals missed by 0.4 eV per atom on average, and a compound carries its elements' errors in proportion.", "A label such as Na1 counts that element's sites, in the structure's order.", "The formation energy is relative to bcc Na, fcc Ca, hcp Re and O₂ molecules.", "Our list of phases has no other structure of this formula, so none was compared.", "Its gap is called direct or indirect in the zone of the magnetic cell, which is twice as large as the crystal's primitive cell and folds its bands.", "The magnetic orders were compared without spin–orbit coupling, which is strong on Re, and can change which is lowest.", "r²SCAN can choose the wrong magnetic order, or give one to a crystal that really has none."], "caution": "Some of these results are doubtful; see the notes after them.", "values": {"formation_energy_eV_per_atom": -2.281, "energy_above_hull_meV_per_atom": 45, "cohesive_energy_eV_per_atom": 4.95, "band_gap_eV": 0.57, "gap_is_direct": true, "least_direct_gap_eV": 0.57, "density_g_per_cm3": 4.74, "volume_Å3_per_atom": 12.6, "magnetic_order": "antiferromagnetic", "kind_of_order_is_decided_in_this_method": true, "net_moment_μB_per_formula_unit": 0.0, "formation_energy_with_spin_orbit_eV_per_atom": -2.278, "band_gap_with_spin_orbit_eV": 0.56, "dimensions_of_bonding": 3, "is_polar": false, "nearest_neighbours_Å": {"Re–O": 1.97, "Ca–O": 2.32, "Na–O": 2.36}, "neighbours": {"Na1": "6 O (4 at 2.36 and 2 at 2.69 Å) [NaO₆ octahedron, uneven bonds, angles 75 to 105°]", "Na2": "6 O (4 at 2.36 and 2 at 2.65 Å) [NaO₆ octahedron, uneven bonds, angles 74 to 100°]", "Ca": "6 O (2 at 2.32 and 4 at 2.33 Å) [CaO₆ octahedron, angles 74 to 98°]", "Re": "6 O (2 at 1.97 and 4 at 2.03 Å) [ReO₆ octahedron]", "O1": "1 Re at 1.97 Å, 2 Ca at 2.33 Å and 3 Na (2 at 2.36 and 1 at 2.69 Å)", "O2": "1 Re at 2.03 Å, 2 Ca at 2.32 and 2.33 Å and 3 Na (2 at 2.36 and 1 at 2.65 Å)"}, "shortest_distances_of_other_pairs_Å": {"Na–Na": 3.21, "Ca–Ca": 3.26, "Ca–Re": 3.27, "Na–Re": 3.29, "Na–Ca": 3.3}, "lowest_mixture_of_other_formulas": [{"formula": "CaO", "space_group": "Fm-3m", "share_of_atoms": 0.333, "formation_energy_eV_per_atom": -3.219, "structure_is_from": "the Materials Project"}, {"formula": "Na2ReO3", "space_group": "P6_3/mcm", "share_of_atoms": 0.333, "formation_energy_eV_per_atom": -1.847, "structure_is_from": "the Materials Project"}, {"formula": "Na5ReO6", "space_group": "C2/m", "share_of_atoms": 0.333, "formation_energy_eV_per_atom": -1.912, "structure_is_from": "the Materials Project"}], "energy_above_that_mixture_meV_per_atom": 45}, "structure": {"cell": {"a": 5.678, "b": 9.839, "c": 5.74, "beta": 109.4}, "sites": [["Na", "2a", 0, 0, 0], ["Na", "4g", 0, 0.3369, 0], ["Ca", "4h", 0, 0.1681, 0.5], ["Re", "2d", 0, 0.5, 0.5], ["O", "4i", 0.2821, 0, 0.7045], ["O", "8j", 0.2186, 0.3538, 0.715]], "relaxed_in": "r²SCAN", "before_relaxation": {"source": "a calculated one from the Alexandria database", "space_group": "C2/m", "cell": {"a": 5.739, "b": 9.947, "c": 5.831, "beta": 109.32}, "sites": [["Na", "2a", 0, 0, 0], ["Na", "4g", 0, 0.3389, 0], ["Ca", "4h", 0, 0.1678, 0.5], ["Re", "2d", 0, 0.5, 0.5], ["O", "4i", 0.279, 0, 0.7042], ["O", "8j", 0.217, 0.3542, 0.7128]]}}, "notes_on_the_results": {"notes": ["Through its 6 O, each Na shares edges with 6 Na, 4 Ca and 2 Re, and corners with 4 Ca and 2 Re. Through its 6 O, Ca shares edges with 6 Na, 3 Ca and 3 Re, and corners with 6 Na. Through its 6 O, Re shares edges with 6 Na and 6 Ca, and corners with 6 Na.", "In its magnetic order, a distortion shifts atoms by up to 0.05 Å, which is averaged out in the structure that is given. Before that averaging, Re has 6 O (2 at 1.97, 2 at 1.98 and 2 at 2.07 Å).", "Without a U, the gap in r²SCAN of a compound with moments on an open d shell can be several times too narrow."]}, "run_times": {"relaxation_and_ground_state": ["The learned potential PET-MAD, first guess at the structure, which DFT may not use (12 atoms): 12 s on 4 vCPUs (Intel Xeon).", "r²SCAN single point, 7 runs (12 atoms): from 7 s (84 k-points, light settings) to 37 s (96 k-points, spin-polarised, light settings) on 4 vCPUs (Intel Xeon), summing to 2.4 min.", "r²SCAN single point, 10 runs (spin-polarised): from 5 s (24 atoms, 42 k-points, light settings) to 78 s (24 atoms, 144 k-points) on 16 vCPUs (Intel Xeon), summing to 3.8 min.", "r²SCAN relaxation, 2 runs (spin-polarised): 20 s (12 atoms, 5×5×5 k-mesh, 6 steps) and 70 s (24 atoms, 75 k-points, 9 steps) on 16 vCPUs (Intel Xeon).", "r²SCAN single point with band energies, 3 runs (24 atoms, spin-polarised): from 12 s (48 k-points, bands at 16 k-points) to 1.7 min (144 k-points, bands at 250 k-points) on 16 vCPUs (Intel Xeon), summing to 2.5 min.", "r²SCAN+SOC single point with band energies (24 atoms, 48 k-points, bands at 16 k-points): 67 s on 16 vCPUs (Intel Xeon).", "Together these used 2.5 vCPU-hours."]}}